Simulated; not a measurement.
{"step": "Cu(dmap)2* → Cu(CH3N(CH3)CH2CH(CH2)O)(dmap)* + H*", "covered_by": "Cu*, 40 in the cell, or 21.9 a nm²", "abbreviations": {"dmap": "1-dimethylamino-2-propoxide, C5H12NO"}, "face": "θ-CuAl₂(001)", "about": "Part of a network of reactions for the thermal atomic layer deposition of CuAl2 on itself. The slab was cut from the crystal at rev-vdW-DF2's lattice (a = 6.044, c = 4.870 Å), and is 7.1 Å thick, with its lowest 55% of atoms held and Al outermost. In rev-vdW-DF2 it had the lowest surface energy of 29 endings of 9 low-index faces that aren't polar, each in its smallest cell, at chemical potentials midway between those of the film's equilibria with its two neighbouring solids. In rev-vdW-DF2's tests of this slab with Cl, CO and an adatom, a finer k-mesh than the energies' moved an energy of adsorption by up to 0.07 eV (5.8%), a wider cell (where the site was the same) by 0.02 eV (1.8%), and more held layers by 0.10 eV (8.0%), where the percentages are of those energies' mean size. The film is taken to be this form of the crystal, though it may grow in another, or be amorphous.", "method": "Plane-wave PAW DFT in our DFT code. rev-vdW-DF2 made the structures and vibrations, from starts that learned potentials proposed, and r²SCAN+rVV10, optB88-vdW and RPBE are single points on those structures. optB88-vdW is close kin to rev-vdW-DF2, so their agreement shows little. RPBE has no dispersion, so it binds large fragments too weakly, to the slab and to each other. A star marks what is adsorbed. Energies are electronic, with no zero-point energy unless they say so. PET-MAD ran with D3 dispersion. The slab is Al80Cu30, with its lowest 60 atoms held, in a cell of 1.83 nm² by 27.5 Å, with a dipole correction. Its k-mesh is 2×2 shifted for structures and 3×3 for energies, which are extrapolated from a Gaussian smearing of 0.2 eV. Each energy had a search for lower electronic states. rev-vdW-DF2's also tested for a magnet, and the other methods have spin only where it found one. In a bond or a structure the slab's atoms are marked (s) and the layer's (l), and z is from the slab's highest atom under the layer alone. Atoms count as bonded within 1.22 times the sum of their covalent radii plus 0.1 Å, and hollows of different stacking aren't told apart. Wavenumbers are with the slab held still, so by the reduced mass the stretch of a bond to one of its atoms is too low, by up to about half where that atom is much the lighter. The layer is held still too, so the stretch of a heavy atom's bond to one of its light atoms can be several times too low. The layer serves as the surface. Its atoms stay near their places in the lowest arrangement found in which all touch the slab, and none of the slab's moves by over about 1.8 Å. Each energy is taken against that layer alone. Whatever the equation names is added to the whole layer. Whether such a layer would form, or last at a process's temperature, isn't tested here. Each reactant and product is at its lowest found, in a cell of its own with the whole layer.", "the_layer_alone_in_rev-vdW-DF2": {"copies_by_their_bonds": {"Cu to 1 Al": 15, "Cu to 4 Al": 12, "Cu to 6 Al and 2 Cu": 3, "Cu to 2 Al": 3, "Cu to 3 Al and 1 Cu": 2, "Cu to 3 Al": 2, "Cu to 7 Al and 2 Cu": 1, "Cu to 6 Al and 1 Cu": 1, "Cu to 6 Al": 1}, "contacts_of_bonding_length_between_copies": {"Cu–Cu": 100}, "it_rebuilds_the_face": "It moves atoms of the slab by up to about 1.6 Å."}, "search": "The learned potential PET-MAD began 18 scans and 40 guesses with the bonds half made, and refined the lowest. Another search began from a low pose of Cu(dmap)2* that DFT had relaxed, and DFT also tried pulling that apart. DFT tried only the lowest few paths, and a lower one may exist. Moves between sites are taken to be faster than the step.", "known_errors": ["Against 15 barriers of small molecules on Ru, Rh, Ir and NiAl, derived from measurements (three are those of functionals that match molecular beams, one of them RPBE), the mean absolute error was 0.41 eV (46% of the mean size) in rev-vdW-DF2, 0.50 (55%) in r²SCAN+rVV10, 0.35 (39%) in optB88-vdW and 0.16 (18%) in RPBE. On average rev-vdW-DF2 put the 7 from the gas 0.56 eV (77%) too low, the 5 splittings on the surface 0.29 eV (31%) too low and the 3 recombinations 0.28 eV (22%) too high. In rev-vdW-DF2, 29 differences between them of over 0.2 eV (0.87 on average) were 58% off, and 86% had the right sign. So rev-vdW-DF2 missed our pass mark (0.2 eV and 25%, with differences under 50% off and 85% right in sign). RPBE met it. Trends between faces are barely tested. No measured case had a halogen, a precursor or a large ligand, or was on Mo or a silicide.", "In all 26 whole reactions that were checked against tabulated enthalpies (of metal halides, carbonyls and RuO₄), all four methods put the way from the gaseous precursor to the film too far uphill, by a mean 1.6 to 1.9 eV a molecule (47% to 57% of the mean size). Their spread doesn't show this error, and how it's shared among the steps is unknown.", "That check is of clean faces. Among spectators only two values were checked, water's binding among O on Ru and CO's barrier to burning among O on Rh (with 0.44 of a layer, against the measured 0.5), and the mean absolute error was 0.18 eV (20% of the mean size) in rev-vdW-DF2, 0.33 (37%) in r²SCAN+rVV10, 0.18 (21%) in optB88-vdW and 0.27 (30%) in RPBE. These are too few for a pass.", "A lower arrangement may exist. A fragment that is no step's reactant has seldom had such a start.", "Of 161 random states and tops on covered faces, a search twice as long from another seed found one lower by over 0.1 eV for 29 (18%), by 1.12 eV at most, and only a higher one for 25. It found one for 1 of the 2 that had none.", "In 14 random cases with no spin in the narrower cells, VASP's r²SCAN+rVV10 gave the saddles' heights over their two ends within 0.008 eV of this program's on average (1.0% of their mean size), and 0.04 eV at worst."], "outcome": "The top is a saddle that was converged on DFT's forces, with a negative curvature along its mode. DFT relaxations from its two sides gave the structures before and after it. Those could stop at 0.05 eV/Å, so either may be a shelf and no true minimum.", "top_above_the_reactants_eV": {"covered": {"rev-vdW-DF2": 1.77, "r²SCAN+rVV10": 1.73, "optB88-vdW": 1.86, "RPBE": 1.97, "range": "0.24 eV, 13% of their mean size (0.13 eV without RPBE)"}, "clean": {"rev-vdW-DF2": 1.85, "r²SCAN+rVV10": 1.95, "optB88-vdW": 1.85, "RPBE": 1.78}}, "top_above_the_free_molecule_eV": {"covered": {"rev-vdW-DF2": -2.43, "r²SCAN+rVV10": -3.05, "optB88-vdW": -2.52, "RPBE": 0.14, "range": "3.19 eV, 157% of their mean size (0.62 eV without RPBE)", "signs": "differ, but only by RPBE's"}, "clean": {"rev-vdW-DF2": -2.99, "r²SCAN+rVV10": -3.1, "optB88-vdW": -3.16, "RPBE": -0.86}}, "rise_of_the_top_from_the_clean_face_eV": {"rev-vdW-DF2": 0.57, "r²SCAN+rVV10": 0.05, "optB88-vdW": 0.64, "RPBE": 1.0, "range": "0.95 eV, 168% of their mean size (0.59 eV without RPBE)", "signs": "agree"}, "rates": {"about": "By transition-state theory, at kT/h over the highest in free energy of the top and the two sides, with no tunnelling, diffusion or count of equivalent paths. Where two fragments meet, a constant is per site, and is to be multiplied by both coverages. The adsorbate's atoms vibrate harmonically on a rigid slab, with imaginary modes and those under 50 cm⁻¹ raised to that, which understates the entropy of what is loosely bound. They leave out the layer's own vibrations and the entropy of its arrangements. The products apart have no energy here, so no rise to them is counted.", "°C": [200, 300, 400], "forward": {"rev-vdW-DF2_zero_point_change_to_the_top_eV": -0.19, "rev-vdW-DF2_prefactor_over_the_top_at_300_°C_per_s": "2.4e+12", "log10_rate_constant_per_s": {"rev-vdW-DF2": [-4.5, -1.5, 0.6], "r²SCAN+rVV10": [-4.1, -1.2, 0.9], "optB88-vdW": [-5.5, -2.3, -0.1], "RPBE": [-6.6, -3.2, -0.9], "range": [2.5, 2.0, 1.8], "range_without_RPBE": [1.4, 1.1, 1.0]}}, "from_the_gas": {"about": "Of an ideal gas that is trapped at every collision, and then either leaves or takes this step, on 15 sites a nm².", "collisions_per_site_and_s_at_10_Pa": [4900.0, 4500.0, 4100.0], "log10_chance_per_collision": {"rev-vdW-DF2": [0.0, 0.0, 0.0], "r²SCAN+rVV10": [0.0, 0.0, 0.0], "optB88-vdW": [0.0, 0.0, 0.0], "RPBE": [-7.1, -6.9, -6.8], "range": [7.1, 6.9, 6.8], "range_without_RPBE": [0.0, 0.0, 0.0]}}}, "in_rev-vdW-DF2": {"apart": {"Cu(dmap)2*": "Cu to 5 Cu; O to 2 Cu (×2); N to 1 Cu"}, "along_the_path": {"before": {"eV_against_the_top_on_the_structures_mesh": -1.63, "parting_C21–H24_Å": 1.1, "bonded": "Cu to 6 Cu; O to 2 Cu (×2); N to 1 Cu"}, "top": {"eV_against_the_top_on_the_structures_mesh": 0.0, "parting_C21–H24_Å": 1.73, "bonded": "Cu to 6 Cu; O to 2 Cu; C to 1 Cu; H to 1 Cu; O to 1 Cu; N to 1 Cu"}, "after": {"eV_against_the_top_on_the_structures_mesh": -0.46, "parting_C21–H24_Å": 2.61, "bonded": "Cu to 5 Cu; O to 2 Cu; C to 1 Cu; H to 3 Cu; O to 1 Cu; N to 1 Cu"}}, "at_the_top": {"bonds_to_the_slab_Å": {"Cu1–Cu(l)": [2.43, 2.52, 2.64, 2.69, 2.73, 2.81], "O8–Cu(l)": [1.95, 1.97], "C21–Cu(l)": [2.14], "H24–Cu(l)": [1.57], "O27–Cu(l)": [1.96], "N31–Cu(l)": [2.12]}, "own_bonds_Å": {"C2–C6": 1.53, "C6–O8": 1.42, "C6–C9": 1.53, "Cu1–N12": 2.16, "C9–N12": 1.49, "N12–C13": 1.48, "N12–C17": 1.48, "C21–C25": 1.53, "Cu1–O27": 2.07, "C25–O27": 1.42, "C25–C28": 1.54, "C28–N31": 1.5, "N31–C32": 1.49, "N31–C36": 1.49}, "bader_charge_e": -0.9, "bader_charges_e": {"Cu1": 0.36, "C2": 0.01, "C6": 0.54, "O8": -1.07, "C9": 0.28, "N12": -0.93, "C13": 0.31, "C17": 0.3, "C21": -0.19, "C25": 0.55, "O27": -1.07, "C28": 0.29, "N31": -0.93, "C32": 0.29, "C36": 0.29}, "work_function_eV": {"the_layer_alone": 4.74, "with_it": 3.6}, "wavenumbers_cm-1": "975i 49 52 61 73 78 95 109 123 129 137 157 168 186 193 194 202 213 241 248 266 284 290 302 307 310 322 348 366 397 406 414 444 449 464 472 497 518 551 632 735 780 816 844 866 892 903 920 937 981 983 1004 1009 1034 1054 1064 1075 1082 1085 1110 1113 1141 1154 1162 1168 1207 1220 1263 1266 1288 1291 1308 1316 1343 1344 1357 1380 1387 1389 1400 1404 1418 1422 1425 1428 1429 1430 1435 1436 1442 1447 1450 1450 1554 2824 2853 2858 2873 2885 2887 2888 2899 2916 2920 2946 2979 2983 2986 2987 2987 3003 3005 3013 3018 3030 3040 3055", "structure_Å": "Cu1 0.00 0.00 3.48; C2 -4.62 1.43 4.86; H3 -4.80 2.01 5.78; H4 -5.50 0.78 4.68; H5 -4.54 2.12 4.01; C6 -3.37 0.57 4.97; H7 -3.49 -0.11 5.84; O8 -3.18 -0.25 3.83; C9 -2.16 1.48 5.21; H10 -2.34 2.03 6.16; H11 -2.11 2.23 4.40; N12 -0.82 0.83 5.29; C13 -0.84 -0.21 6.33; H14 -1.44 -1.07 5.99; H15 0.18 -0.55 6.53; H16 -1.26 0.19 7.28; C17 0.16 1.88 5.66; H18 1.17 1.44 5.70; H19 0.16 2.67 4.90; H20 -0.08 2.32 6.65; C21 2.69 -2.40 3.89; H22 3.59 -2.27 4.52; H23 2.81 -3.31 3.29; H24 3.58 -1.31 2.88; C25 1.43 -2.37 4.74; H26 1.62 -1.65 5.57; O27 0.24 -1.96 4.09; C28 1.14 -3.70 5.47; H29 1.87 -3.84 6.29; H30 0.15 -3.57 5.92; N31 1.11 -4.96 4.66; C32 0.05 -5.84 5.23; H33 0.23 -6.01 6.30; H34 -0.93 -5.37 5.09; H35 0.06 -6.80 4.70; C36 2.41 -5.66 4.78; H37 2.61 -5.90 5.85; H38 3.22 -5.04 4.39; H39 2.37 -6.60 4.21; Cu(l) -2.18 0.41 2.29; Cu(l) -0.38 2.10 1.94; Cu(l) 0.10 -0.23 1.07; Cu(l) 1.93 1.36 1.96; Cu(l) 2.15 -1.09 2.28; Cu(l) -0.19 -2.42 2.23; Cu(l) -4.46 -1.00 2.53; Cu(l) 0.67 -4.87 2.59"}}, "doubts": ["Some of these results are doubtful; see the notes after them."], "notes_on_the_results": {"doubts": ["Cu(dmap)2* moves distant atoms of the slab or the layer by up to 0.91 Å, so its energy may include a change of the face itself.", "Cu(dmap)2* is 0.25 eV higher in rev-vdW-DF2 in the lowest pose found with no bond past the usual limit.", "Cu(dmap)2* on the clean face is 0.27 eV higher in rev-vdW-DF2 in the lowest pose found with no bond past the usual limit.", "The top moves distant atoms of the slab or the layer by up to 0.95 Å, so its energy may include a change of the face itself.", "The layer itself may not last. In rev-vdW-DF2 a structure of it in which one of the slab's atoms left its site lay 0.98 eV lower, and was set aside."]}, "run_times": ["a search for a fragment's layers with the learned potential PET-MAD (153 atoms): 6,309 s on 16 vCPUs (AMD EPYC).", "anneals by molecular dynamics, and relaxations with a learned potential, and not DFT (150 atoms): 49 s on one shared H100.", "relaxations with a learned potential, and not DFT (150 atoms): 2 s on one shared H100.", "rev-vdW-DF2 relaxation of a slab in our DFT code, 5 runs (150 atoms): 193 to 1,062 s each on 16 vCPUs (AMD EPYC, Intel Xeon).", "a run of our DFT code that needed more memory, 3 runs (150 to 189 atoms): 300 to 640 s each on 16 vCPUs (AMD EPYC, Intel Xeon).", "rev-vdW-DF2 single point on a slab in our DFT code, with a search for lower electronic states, 3 runs (150 to 189 atoms): 396 to 686 s each on 32 vCPUs (Intel Xeon).", "a search for a fragment's poses with the learned potential PET-MAD (189 atoms): 4,950 s on 16 vCPUs (Intel Xeon).", "a search for a step's saddles with the learned potential PET-MAD, 2 runs (189 atoms): 4,302 to 5,130 s each on 16 vCPUs (AMD EPYC).", "rev-vdW-DF2 search for a saddle and its ends in our DFT code, with the learned potential PET-MAD choosing the steps, 3 runs (189 atoms): 1,821 to 9,354 s each on 16 vCPUs (AMD EPYC, Intel Xeon).", "r²SCAN+rVV10 single point on a slab in our DFT code, with a search for lower electronic states, 2 runs (150 to 189 atoms): 299 to 415 s each on 16 vCPUs (AMD EPYC, Intel Xeon).", "optB88-vdW single point on a slab in our DFT code, with a search for lower electronic states, 2 runs (150 to 189 atoms): 139 to 226 s each on 16 vCPUs (AMD EPYC, Intel Xeon).", "RPBE single point on a slab in our DFT code, with a search for lower electronic states, 2 runs (150 to 189 atoms): 112 to 342 s each on 16 vCPUs (Intel Xeon).", "rev-vdW-DF2 single point on a slab in our DFT code, with a search for lower electronic states (150 atoms): 130 s on 16 vCPUs (Intel Xeon).", "rev-vdW-DF2 force constants of an adsorbate by finite differences in our DFT code, 7 runs (189 atoms): 1,383 to 5,048 s each on 16 vCPUs (AMD EPYC, Intel Xeon)."]}